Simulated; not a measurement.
{"formula": "Sr2TaO3N", "space_group": "Immm", "property": "spin–orbit splittings at the band edges", "method": {"name": "r²SCAN with spin–orbit coupling", "program": "dft", "known_error": "In our tests on 11 semiconductors with no atom heavier than tellurium, r²SCAN's split-off energies were typically 5% under the measured ones (in Carrier and Wei, arXiv:cond-mat/0403409), while its gaps are usually too narrow, and its spin splittings have had only one test against measurement (Sakano et al., arXiv:1205.3005)."}, "notes": ["The bands, and so the gap, were made self-consistent with spin–orbit coupling, with no atom moved.", "The crystal has an inversion, which with time reversal keeps every level twofold, so no band's spins are split."], "caution": "The crystal's structure or ground state is in some doubt; see the notes after the results.", "values": {"r²SCAN_gap_without_the_coupling_eV": 1.07, "r²SCAN_gap_with_the_coupling_eV": 1.05, "valence_top_at": "Γ", "conduction_bottom_at": "Γ", "valence_spin_splitting_meV": 0, "valence_spin_splitting_coefficient_α_eV_Å": 0, "conduction_spin_splitting_meV": 0, "conduction_spin_splitting_coefficient_α_eV_Å": 0}, "structure": {"cell": {"a": 4.004, "b": 4.054, "c": 12.662}, "sites": [["Sr", "4i", 0, 0, 0.3547], ["Ta", "2a", 0, 0, 0], ["O", "2b", 0, 0.5, 0.5], ["O", "4i", 0, 0, 0.1605], ["N", "2d", 0.5, 0, 0.5]], "relaxed_in": "r²SCAN", "starting_structure": "a calculated one from the Materials Project"}, "ground_state": {"method": "r²SCAN", "program": "dft", "energy_above_hull_meV_per_atom": 46, "magnetic_order": "none"}, "notes_on_the_results": {"notes": ["Without the coupling, neither edge is a threefold level that lies clear of the other bands, so no split-off energy is given.", "The remaining notes are on the crystal's structure and ground state.", "The crystal lies 46 meV per atom above another structure of this formula, one from OQMD in space group Cmcm.", "At its size, the gap in r²SCAN is typically 20 to 40% too narrow, by our tests, and can be under half the real one."]}, "run_times": {"this_property": ["r²SCAN+SOC single point with band energies (7 atoms, 120 k-points, with a search for the band edges over many further k-points): 7 s on 16 vCPUs (AMD EPYC)."]}}